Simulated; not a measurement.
{"material": "amorphous Ge₂₈Te₆₂Se₁₀", "nominal_atomic_percent": {"Ge": 28.0, "Se": 10.0, "Te": 62.0}, "how_its_cells_were_made": "A learned potential (a NEP) cooled 6 melts of about 100 atoms (starting temperature 1200 K) at 0.7 K/ps, under 0.3 GPa, and another, PET-MAD, annealed them. VASP, in r²SCAN+rVV10 without spin, then relaxed each glass's atoms and volume at 0 K. The melts were cooled under a load, which was chosen to bring six trial glasses near their measured densities. So fast a quench leaves more disorder than a real glass has, and the composition may really crystallise or unmix.", "cell": "Number 3 of 6. One cell's values scatter about the glass's.", "atoms_in_the_cell": {"Ge": 28, "Se": 10, "Te": 62}, "structure": {"method": "A learned potential's quench, last relaxed in r²SCAN+rVV10 by our DFT code.", "cubic_cell_side_angstrom": 15.059, "positions_angstrom": {"Ge": [[4.16, 13.44, 8.29], [5.18, 10.07, 6.93], [0.98, 5.42, 6.98], [14.96, 10.1, 0.61], [10.62, 2.61, 5.89], [5.17, 6.89, 12.39], [10.98, 5.52, 4.88], [0.35, 8.65, 12.09], [11.42, 7.58, 12.84], [6.39, 13.11, 0.95], [12.31, 9.44, 2.98], [6.78, 1.33, 8.73], [5.08, 4.26, 2.3], [13.76, 3.37, 4.04], [5.37, 5.86, 5.71], [8.0, 7.96, 10.79], [8.46, 13.67, 10.85], [8.96, 2.27, 12.1], [7.56, 9.18, 12.93], [8.99, 12.93, 3.25], [5.02, 13.96, 6.08], [10.02, 10.76, 10.96], [2.41, 12.68, 14.71], [14.12, 1.51, 7.41], [12.55, 3.16, 13.78], [1.02, 2.45, 8.77], [13.4, 0.84, 11.04], [11.9, 14.36, 4.9]], "Se": [[9.97, 0.33, 5.86], [6.94, 5.75, 2.85], [11.98, 9.51, 11.37], [0.04, 4.63, 9.05], [11.29, 3.24, 3.62], [10.7, 12.84, 10.19], [8.83, 11.18, 12.99], [5.92, 7.07, 10.09], [0.31, 12.45, 0.7], [12.21, 2.93, 11.39]], "Te": [[3.8, 7.45, 4.16], [8.66, 4.29, 6.0], [1.4, 3.89, 4.82], [6.23, 14.32, 13.71], [0.66, 9.06, 2.91], [14.81, 3.23, 1.64], [6.68, 3.89, 9.34], [14.21, 0.63, 4.88], [4.22, 3.22, 4.58], [10.41, 6.57, 2.45], [11.91, 12.12, 6.24], [5.99, 11.76, 4.99], [8.17, 11.25, 1.44], [2.05, 8.27, 10.21], [2.67, 9.46, 6.46], [8.26, 7.8, 14.99], [12.46, 3.54, 7.48], [2.19, 11.96, 12.18], [6.66, 0.9, 6.17], [13.98, 10.79, 4.49], [4.12, 11.89, 1.47], [1.37, 10.61, 8.69], [10.43, 4.33, 14.85], [3.03, 1.37, 1.48], [11.0, 6.73, 8.34], [2.86, 5.72, 12.14], [12.36, 10.16, 0.42], [5.91, 8.0, 2.28], [7.16, 5.56, 13.59], [13.74, 6.52, 11.85], [8.79, 2.57, 1.2], [6.84, 8.13, 6.66], [2.9, 3.81, 14.24], [0.89, 1.33, 11.13], [5.0, 9.39, 13.12], [9.91, 8.95, 3.89], [8.65, 9.71, 9.03], [5.94, 2.25, 0.78], [4.75, 0.23, 10.04], [7.19, 14.81, 2.82], [14.16, 5.14, 14.42], [13.57, 1.04, 14.9], [1.45, 8.39, 14.42], [12.96, 14.69, 8.76], [13.3, 8.37, 8.6], [3.07, 5.57, 1.29], [3.46, 5.87, 7.79], [9.0, 14.78, 13.36], [1.64, 13.57, 7.43], [2.65, 0.11, 14.13], [2.71, 14.34, 4.92], [14.42, 7.36, 6.3], [6.22, 2.96, 11.94], [14.61, 11.16, 12.03], [3.58, 3.07, 8.54], [13.43, 7.11, 2.66], [12.48, 14.35, 12.88], [9.94, 6.1, 10.82], [9.2, 0.96, 9.63], [8.97, 11.89, 5.71], [11.34, 13.71, 2.47], [5.36, 11.36, 9.2]]}}, "density": {"method": "The volume that VASP's r²SCAN+rVV10 gave after the learned potential's quench.", "known_error": "It was about 4% under the measured density in 32 chalcogenide glasses and films.", "g_per_cm3": 5.22}, "thermal_conductivity": {"method": "Calculated by the harmonic theory of Allen and Feldman, in r²SCAN+rVV10 without spin, by our plane-wave PAW DFT code. That relaxed the cell's atoms again at its volume, to 0.003 eV/Å, and found its force constants by perturbation theory, at 300 eV and Γ. They were interpolated to 4×4×4 wavevectors, with the long-ranged forces of the Born charges. A mode's diffusivity sums its couplings to the others by the heat flux, and we gave that sum's delta function a Gaussian's standard deviation of 0.3 meV, which is four spacings of the lower half of the modes. The modes have Bose–Einstein statistics, and the structure is frozen at every temperature. Anharmonicity, the long free paths of sound waves, any electrons' heat and a film's interfaces are left out.", "known_error": "It usually reads low, and it failed its check on changes. For about 35 chalcogenide glasses and films at room temperature, it gave a median of about 0.75 of the measured value, and 0.6 to 1.15 for eight in ten. Most bulk selenides read about 0.7, as did Ge₂Sb₂Te₅, the best-measured film, while one laboratory's films and two Te-rich glasses mostly read high. It followed the changes among bulk Ge–Ga–Se glasses, but among like tellurides it did worse than assuming none. Other temperatures are unchecked, and many such glasses soften or crystallise below 600 K.", "at_300_k_w_per_m_k": 0.128, "along_x_y_and_z_at_300_k_w_per_m_k": [0.134, 0.133, 0.117], "by_temperature_w_per_m_k": {"100 K": 0.12, "150 K": 0.125, "200 K": 0.127, "250 K": 0.127, "300 K": 0.128, "400 K": 0.128, "500 K": 0.129, "600 K": 0.129}}, "dielectric_response": {"method": "Perturbation theory in r²SCAN+rVV10 by our DFT code, on one shifted k-point, with the ions' part from the harmonic modes at Γ. One soft mode can dominate that part in a cell.", "known_error": "These weren't checked against measurements, and defect levels in a quenched cell's gap can inflate them. In 99 chalcogenide cells the electronic constant was a median 6% above that of a method in VASP, and the static one 9%. In this cell, the program warned that the k-points may be too few for this response.", "electronic_dielectric_constant": 13.7, "static_dielectric_constant": 23.7, "mean_born_charges_e": {"Ge": 2.08, "Se": -1.93, "Te": -0.63}}, "run_times": ["r²SCAN+rVV10 relaxation, perturbation theory with a field and Allen–Feldman sums in our DFT code (100 atoms): 3,206 s on 16 vCPUs (AMD EPYC)."]}